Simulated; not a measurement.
{"formula": "Cs2MnF4", "space_group": "I4/mmm", "property": "lattice thermal conductivity", "of": {"temperature_K": 300}, "method": {"name": "the phonons' Boltzmann equation with three-phonon, four-phonon and isotope scattering but none by spins, and wave-like tunnelling between branches, on forces from r²SCAN+U", "program": "The DFT code, phono3py 4.13 and FourPhonon 1.3, with our own scripts for the force constants", "known_error": "In our test of r²SCAN near 300 K on 7 crystals with such strongly damped phonons, it was typically a factor of 1.4 from the measured value, and mostly too low. None of those was a metal or a magnet, or held hydrogen."}, "notes": ["The crystal is taken as perfectly ordered, and any mixing of its elements on one kind of site, as in a solid solution, would usually lower the conductivity, and greatly if their masses differ widely.", "The conductivity is a mean over directions, for the perfect lattice as it is at 0 K, whether or not that survives to this temperature.", "The force constants were fitted to the forces in 50 randomly displaced supercells, with Born charges found by perturbation theory with PBEsol+U, on the crystal as relaxed in that, with a U of 3.9 eV on Mn.", "The strongest bonds set the cubic forces' share, which says little of a loosely held atom.", "The carriers' medians are weighted by the heat that each mode carries, and that of the free path needn't be the product of the other two. These medians follow whichever modes still carry the heat, so more scattering can raise them.", "Branches are counted from the lowest at each wavevector.", "The phonons' mesh has 1,690 wavevectors, and a listed mode's share of the heat is that of all its equivalent wavevectors together. The modes nearest Γ also stand for the longer waves that the mesh misses, so their shares, and those of the lowest frequencies, depend on the mesh.", "Tunnelling between branches is in the conductivity, and is left out of the shares of the heat and of the medians.", "An element's sites are numbered in the order in which the structure lists them.", "The heat capacity and the diffusivity too are the vibrations' alone.", "Wavevectors q are in the reciprocal axes of the conventional cell.", "The remaining notes are on the crystal's structure and ground state.", "In our tests on five chlorides and bromides, the gap in r²SCAN with a U was up to 1.5 eV too narrow. We have tested no fluoride, whose gap may be several eV too narrow.", "r²SCAN+U can choose the wrong magnetic order, or give one to a crystal that really has none."], "caution": "Some of these results are doubtful; see the notes after them.", "structure": {"cell": {"a": 4.341, "c": 14.683}, "sites": [["Cs", "4e", 0, 0, 0.3517], ["Mn", "2a", 0, 0, 0], ["F", "4c", 0, 0.5, 0], ["F", "4e", 0, 0, 0.1428]], "relaxed_in": "r²SCAN+U (U = 1.7 eV on Mn)", "starting_structure": "a calculated one from the Materials Project"}, "values": {"conductivity_W_per_m_K": 1.7, "conductivity_by_axis_W_per_m_K": {"a": 2.0, "b": 2.0, "c": 1.1}, "isotopically_pure_conductivity_W_per_m_K": 1.7, "conductivity_in_100_nm_grains_W_per_m_K": 1.3, "conductivity_by_axis_within_one_100_nm_grain_W_per_m_K": {"a": 1.6, "b": 1.6, "c": 0.78}, "frequency_below_which_heat_is_carried_in_100_nm_grains_cm-1": {"50%": 45, "90%": 226}, "percent_of_heat_by_the_lowest_three_branches_in_100_nm_grains": 65, "lattice_thermal_diffusivity_mm2_per_s": 0.87, "isochoric_heat_capacity_MJ_per_m3_K": 1.96, "heat_carriers": {"median_free_path_nm": 16, "median_speed_km_per_s": 1.8, "median_lifetime_ps": 7.4, "percent_of_heat_capacity_that_carries_half_the_heat": 1.1}, "frequency_below_which_heat_is_carried_cm-1": {"50%": 35, "90%": 205}, "percent_of_heat_by_frequency_cm-1": {"0 to 50": 66, "50 to 100": 13, "100 to 150": 5, "150 to 200": 4, "200 to 250": 5, "250 to 300": 3, "over 300": 2}, "percent_of_heat_by_branch": {"1": 31, "2": 22, "3": 20, "4": 1, "5": 3, "6": 2, "7 to 21": 20}, "modes_that_carry_the_most_heat": [{"branch": 3, "at": "q = (1/13, 0, 1/5)", "equivalent_wavevectors": 8, "frequency_cm-1": 25, "speed_km_per_s": 3.3, "lifetime_ps": 28, "percent_of_heat": 4.5}, {"branch": 3, "at": "q = (1/13, 0, 0)", "equivalent_wavevectors": 4, "frequency_cm-1": 22, "speed_km_per_s": 3.6, "lifetime_ps": 30, "percent_of_heat": 3.7}, {"branch": 1, "at": "q = (1/13, 0, 0)", "equivalent_wavevectors": 4, "frequency_cm-1": 9, "speed_km_per_s": 1.6, "lifetime_ps": 150, "percent_of_heat": 3.5}, {"branch": 2, "at": "q = (1/13, 0, 1/5)", "equivalent_wavevectors": 8, "frequency_cm-1": 15, "speed_km_per_s": 2.1, "lifetime_ps": 34, "percent_of_heat": 2.2}, {"branch": 2, "at": "q = (1/13, 0, 0)", "equivalent_wavevectors": 4, "frequency_cm-1": 13, "speed_km_per_s": 2.2, "lifetime_ps": 36, "percent_of_heat": 1.7}, {"branch": 2, "at": "q = (0, 0, 1/5)", "equivalent_wavevectors": 2, "frequency_cm-1": 6, "speed_km_per_s": 1.4, "lifetime_ps": 280, "percent_of_heat": 1.7}, {"branch": 1, "at": "q = (0, 0, 1/5)", "equivalent_wavevectors": 2, "frequency_cm-1": 6, "speed_km_per_s": 1.4, "lifetime_ps": 280, "percent_of_heat": 1.7}, {"branch": 3, "at": "q = (0, 0, 1/5)", "equivalent_wavevectors": 2, "frequency_cm-1": 16, "speed_km_per_s": 3.5, "lifetime_ps": 38, "percent_of_heat": 1.4}], "heat_capacity_weighted_anharmonic_linewidth_percent_of_frequency": 5.6, "cubic_forces_at_classical_thermal_displacements_percent_of_harmonic": 29, "four_phonon_percent_of_heat_carrying_phonons_scattering": 11, "tunnelling_percent_of_conductivity": 11}, "ground_state": {"method": "r²SCAN+U", "program": "dft", "energy_above_hull_meV_per_atom": 0, "magnetic_order": "antiferromagnetic"}, "notes_on_the_results": {"notes": ["The forces are those of the antiferromagnetic state that was calculated, at 0 K. Its spins then have less symmetry than the crystal, so the fit averages the force constants over their domains, and misses the harmonic forces by 0.7%. Heat that the spins carry is left out, and so is their scattering of phonons. That scattering would lower the lattice's part, above all where the spins are disordered. In our test at 300 K, MnF₂, MnO and MnTe, and NiO and Fe₂O₃ with a U, came out at 0.7 to 1.4 times their measured conductivities, but Cr₂O₃ at 3.4 times.", "The conductivity would be 13% higher without four-phonon scattering, and 1% lower in the relaxation-time approximation.", "Our own correction for the longest sound waves, which phono3py's mesh samples poorly, gives 10% of the conductivity.", "The grains' walls are taken to scatter every phonon. The conductivity in grains includes 0.18 W/(m K) of tunnelling, which was calculated again with the walls' scattering added to the modes' widths. The values by axis within one grain include tunnelling.", "Tunnelling isn't calculated again for the mean values without four-phonon scattering and with one isotope of each element, but is held at 0.18 W/(m K).", "By the fitted force constants, the lowest optical mode at Γ is 60 cm⁻¹, moving the atoms mostly perpendicular to c, with 97% of its kinetic energy on Cs; and the lowest mode of the waves that double the cell, at the zone-boundary point q = (0, 0, 1), is 23 cm⁻¹, moving the atoms mostly perpendicular to c, with 64% of its kinetic energy on Cs, 20% on F (11% on F1) and 16% on Mn. Under 40 cm⁻¹ the fit can be off by tens of cm⁻¹, and can hide a weak instability. A mode can be low because its atoms are heavy, so these shares needn't show which atom is held most loosely.", "At 300 K its phonons are strongly damped. Heat then also shifts their frequencies, which is left out, and can change the value by a third or more.", "A separate calculation of its harmonic spectrum, by frozen waves, found no imaginary mode at its own wavevectors."]}, "run_times": {"this_property": ["Drawing of randomly displaced supercells: 1 s on 4 vCPUs (Intel Xeon).", "r²SCAN+U single point, 52 runs (spin-polarised): from 9 s (70 atoms, 2 k-points) to 1.7 min (70 atoms, 9 k-points) on 16 vCPUs, summing to 21 min.", "r²SCAN+U single point, 2 runs (42 atoms, 2 k-points, spin-polarised): 21 to 23 s each on 4 vCPUs (Intel Xeon).", "PBEsol+U single point, 2 runs (14 atoms, spin-polarised): 9 s (36 k-points) and 18 s (144 k-points) on 4 vCPUs (Intel Xeon).", "PBEsol+U relaxation (14 atoms, 36 k-points, spin-polarised, 5 steps): 19 s on 4 vCPUs (Intel Xeon).", "PBEsol+U single point with band energies, 2 runs (14 atoms, 144 k-points, spin-polarised): 11 s (bands at 64 k-points) and 17 s (bands at 33 k-points) on 16 vCPUs (Intel Xeon).", "PBEsol+U DFPT permittivity and Born charges with their ground state (14 atoms, 36 k-points, further k-points of its own for the field's response, spin-polarised): 25 s on 16 vCPUs (Intel Xeon).", "phono3py and FourPhonon, phonon Boltzmann transport with three-phonon scattering and randomly sampled four-phonon processes, after a fit of force constants to given forces (7 atoms, 1,690 three-phonon q-points): 4.1 min on 16 vCPUs (Intel Xeon).", "Together these used 7.1 vCPU-hours."]}}